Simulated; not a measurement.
{"formula": "BaLa2ZnO5", "space_group": "I4/mcm", "property": "the electronic and static permittivities, Born charges and optical vibrations at Γ", "method": {"name": "the dielectric response, starting from the crystal as relaxed in r²SCAN+D3", "program": "our DFT code", "run_in": "r²SCAN+D3", "as_run": ["Our DFT code calculated the response to a field and the vibrations at Γ by perturbation theory in r²SCAN+D3, for the relaxed crystal. The k-mesh may be coarse for the vibrations. It wasn't refined further, since a small error in their forces would change the static permittivity by under 4%."], "by_quantity": ["birefringence: r²SCAN+D3, of the electrons alone, at long wavelengths; in size", "refractive index: r²SCAN+D3, of the electrons alone, at long wavelengths"], "in_general": "Perturbation theory gives the electronic permittivity and, except in most magnets, the Born charges. Where it can't take the ground state's functional, another stands in. Harmonic vibrations give the ions' part. Against measurements, r²SCAN's electronic permittivity was typically 5% off (HSE06's 2%), at worst 31% high or 66% low, and the top frequency 3%. Across 120 crystals, r²SCAN's static permittivity was typically 4% off below 20, and 21% above. Our DFT code gives the electrons' response and force constants. A repeat uses VASP. Our own scripts take slopes where runs give only forces or Berry phases, impose symmetry and sum rules, find the modes, and apply Gonze and Lee's formulas."}, "caution": "Some of these results are doubtful; see the notes after them.", "values": {"electronic_permittivity": 4.46, "static_permittivity": 28.9, "refractive_index": 2.113, "birefringence": 0.03, "lowest_optical_vibration_at_Γ_in_cm⁻¹": 69, "highest_vibration_at_Γ_without_the_longitudinal_shift_in_cm⁻¹": 630, "highest_vibration_at_Γ_with_the_longitudinal_shift_in_cm⁻¹": 634}, "structure": {"cell": {"a": 6.879, "c": 11.546}, "sites": [["Ba", "4a", 0, 0, 0.25], ["La", "8h", 0.1741, 0.6741, 0], ["Zn", "4b", 0, 0.5, 0.25], ["O", "4c", 0, 0, 0], ["O", "16l", 0.1456, 0.6456, 0.3659]], "relaxed_in": "r²SCAN+D3", "starting_structure": "a measured one from the Crystallography Open Database"}, "notes_on_the_results": {"notes": ["Our DFT code calculated the response to a field and the vibrations at Γ by perturbation theory in r²SCAN+D3, for the relaxed crystal. The k-mesh may be coarse for the vibrations. It wasn't refined further, since a small error in their forces would change the static permittivity by under 4%.", "Electronic permittivity ε∞, with the ions held: 4.51 in the plane of a and b and 4.38 along c, with a mean of 4.46. Well below the gap and above the vibrations, the mean gives a refractive index of 2.113, and the birefringence is 0.030, with the lower index for a field along c.", "Born charges in e, as means over directions: Ba +2.70 (principal values +2.53, +2.53 and +3.04), La +4.14 (principal values +3.62, +4.19 and +4.60), Zn +1.99 (principal values +1.71, +1.71 and +2.56), O1 −2.73 (principal values −3.10, −3.10 and −1.99), O2 −2.56 (principal values −3.16, −2.28 and −2.23).", "Static permittivity, with the ions free and the cell held: 31.5 in the plane of a and b and 23.8 along c, with a mean of 28.9. Of the 24.5 that the ions add to the mean, 6.76 comes from the vibration at 137 cm⁻¹ (kinetic energy 47% La, 32% Zn and 19% O), 6.66 from that at 169 cm⁻¹ (53% O and 46% La) and 3.36 from that at 209 cm⁻¹ (53% O and 37% Zn). The lowest vibration that adds 0.1 or more is at 96 cm⁻¹ (69% Ba and 28% La), and adds 0.38. The polar vibrations' mean frequency, weighted by what each adds and taken over inverse squares, is 155 cm⁻¹.", "Optical vibrations at Γ, without the longitudinal shift, run from 69 to 630 cm⁻¹, and number 51. The lowest one's kinetic energy is 71% Ba and 29% La, and the highest one's 100% O. With the field that a long polar wave brings, the highest frequency in any direction is 634 cm⁻¹, and that vibration's kinetic energy is 87% O."]}, "run_times": {"this_calculation": ["Our DFT code, r²SCAN+D3 DFPT Γ-point phonons, permittivity and Born charges with their ground state (18 atoms, 32 k-points, 32-point k-mesh for the density and further k-points of its own for the field's response): 33 s on 16 vCPUs (AMD EPYC)."]}}